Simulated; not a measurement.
{"formula": "Ba2GeO2S2", "space_group": "P2_1/m", "property": "Seebeck coefficient against doping and temperature", "of": {"carriers": "holes"}, "method": {"name": "Boltzmann equation at a constant relaxation time, on r²SCAN's bands with spin–orbit coupling", "program": "The DFT code and BoltzTraP2 26.3.1", "known_error": "In our only tests with gaps over 1 eV in r²SCAN, on three oxides and TiCoSb, whose gaps reach 2.2 eV, it fell short of all 14 measured coefficients, typically by a third."}, "notes": ["BoltzTraP2 interpolated the bands from 376 k-points that symmetry leaves distinct, and misses further points near the edges by about 1 meV.", "Each mass is that of one parabolic band with as many holes and the same conductivity or Seebeck coefficient.", "While one sign of carrier conducts, the coefficient depends on how the relaxation time changes with energy, and not on its length. The second set of values has scattering in proportion to the density of states, which in doped crystals missed measurements by more, nearly always falling short, and sometimes had the wrong sign.", "The highest power factor is sought among the dopings of 10¹⁷ to 10²¹ per cm³ that give the coefficient the carriers' own sign, and leave the Fermi level within 0.5 eV of the gap.", "Doping only moves the Fermi level in the static crystal's bands, which is crude at 10²¹ per cm³. Phonon drag and polarons are left out, and whether the crystal can be so doped or so heated isn't calculated.", "The remaining notes are on the crystal's structure and ground state.", "The gap in r²SCAN is typically 20 to 30% too narrow, by our tests."], "caution": "Some of these results are doubtful; see the notes after them.", "values": {"net_doping_per_cm3": [1e+18, 1e+19, 1e+20, 1e+21], "seebeck_coefficient_microvolt_per_K": {"300 K": [632, 434, 237, 53], "600 K": [688, 490, 291, 95], "900 K": [720, 521, 323, 126]}, "seebeck_coefficient_with_scattering_by_density_of_states_microvolt_per_K": {"300 K": [609, 411, 220, 51], "600 K": [676, 478, 281, 86], "900 K": [706, 507, 309, 108]}, "seebeck_coefficient_by_axis_microvolt_per_K": {"best conducting": {"300 K": [632, 434, 237, 58], "600 K": [690, 491, 293, 96], "900 K": [718, 520, 321, 122]}, "second": {"300 K": [632, 434, 236, 21], "600 K": [677, 479, 279, 86], "900 K": [727, 528, 331, 157]}, "third": {"300 K": [539, 340, 143, 85], "600 K": [660, 465, 277, 190], "900 K": [830, 634, 445, 312]}}, "conductivity_over_relaxation_time_1e18_per_ohm_m_s": {"300 K": [0.02, 0.2, 2.0, 17], "600 K": [0.018, 0.18, 1.7, 15], "900 K": [0.015, 0.15, 1.5, 13]}, "conductivity_over_relaxation_time_by_axis_1e18_per_ohm_m_s": {"best conducting": {"300 K": [0.052, 0.52, 5.1, 44], "600 K": [0.046, 0.46, 4.6, 40], "900 K": [0.041, 0.41, 4.0, 35]}, "second": {"300 K": [0.0077, 0.077, 0.76, 5.9], "600 K": [0.0064, 0.064, 0.63, 4.7], "900 K": [0.0055, 0.055, 0.54, 4.6]}, "third": {"300 K": [0.00019, 0.0019, 0.015, 0.046], "600 K": [9.6e-05, 0.00095, 0.0087, 0.068], "900 K": [9.9e-05, 0.00099, 0.0098, 0.11]}}, "fermi_level_below_the_valence_band_top_eV": {"300 K": [-0.13, -0.07, -0.01, 0.11], "600 K": [-0.31, -0.19, -0.07, 0.11], "900 K": [-0.5, -0.33, -0.14, 0.08]}, "conductivity_mass_in_electron_masses": {"300 K": [1.4, 1.4, 1.4, 1.7], "600 K": [1.6, 1.6, 1.6, 1.9], "900 K": [1.8, 1.8, 1.9, 2.1]}, "seebeck_mass_in_electron_masses": {"300 K": [2.9, 2.9, 2.8, 1.8], "600 K": [2.3, 2.3, 2.2, 1.7], "900 K": [1.9, 1.9, 1.9, 1.6]}, "highest_power_factor_over_relaxation_time_1e10_W_per_m_K2_s": {"300 K": 12, "600 K": 20, "900 K": 24}, "doping_at_that_power_factor_per_cm3": {"300 K": 2e+20, "600 K": 4e+20, "900 K": 5e+20}, "seebeck_coefficient_at_that_power_factor_microvolt_per_K": {"300 K": 173, "600 K": 182, "900 K": 184}, "gap_of_these_bands_eV": 3.3}, "structure": {"cell": {"a": 6.651, "b": 6.207, "c": 8.037, "beta": 107.91}, "sites": [["Ba", "2e", 0.1878, 0.25, 0.0347], ["Ba", "2e", 0.2089, 0.25, 0.5516], ["Ge", "2e", 0.7728, 0.25, 0.1984], ["O", "4f", 0.0546, 0.5249, 0.7537], ["S", "2e", 0.5955, 0.25, 0.3875], ["S", "2e", 0.6207, 0.25, 0.914]], "relaxed_in": "r²SCAN", "starting_structure": "a calculated one from the Open Quantum Materials Database"}, "ground_state": {"method": "r²SCAN", "program": "dft", "energy_above_hull_meV_per_atom": 16, "magnetic_order": "none"}, "notes_on_the_results": {"notes": ["The bands have a gap of 3.30 eV, against a gap of 3.30 eV without spin–orbit coupling.", "Within 0.3 eV of their top, the valence bands have maxima at Γ (one valley) and at the zone-boundary point k = (0, 0, 0.5) (one valley, 0.24 eV lower). Here k is in the reciprocal axes of the conventional cell. Valleys with a barrier of under 15 meV between them count as one.", "The values without an axis are for grains of all orientations side by side. In so low a symmetry the axes are the conductivity's principal ones, which are found anew at each doping and temperature. It can conduct under 5% as well along the third as it does at best, so the coefficient there is of little use."]}, "run_times": {"this_property": ["r²SCAN+SOC single point with band energies, 3 runs (14 atoms, 30 k-points): from 17 s (bands at 40 k-points) to 55 s (bands at 155 k-points) on 16 vCPUs (AMD EPYC), summing to 2.0 min.", "BoltzTraP2, band interpolation and Boltzmann transport (14 atoms, 12 bands, 376 irreducible k-points): 6 s on 4 vCPUs (AMD EPYC).", "BoltzTraP2, band interpolation and search for valleys (14 atoms, 12 bands, 376 irreducible k-points): 3 s on 4 vCPUs (AMD EPYC).", "Together these used 33 vCPU-minutes."]}}